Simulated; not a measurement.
{"formula": "Ni3Rh2", "space_group": "I4/mmm", "property": "relaxed structure and formation energy", "method": {"name": "r²SCAN", "program": "dft", "known_error": "On magnetic metals in our tests, it missed measured formation enthalpies by 0.08 eV per atom and volumes by 2% on average. Its competing phases and elements may have used any of our builds. Put on one zero, their energies agreed within 0.13 meV per atom in nine of ten, but about one magnetic run in fifty ended in another state."}, "notes": ["A learned potential took the relaxation's first steps, and DFT finished it. No distortion of lower symmetry was looked for, except any that an order of spins or orbitals brings, so the crystal may be unstable against one.", "The hull is built from a list of measured and predicted phases of these elements, in the same method. Most of those were relaxed by a learned potential and then loosely by DFT, which in a few left the potential's cell as it was.", "In our tests the cohesive energies of 22 transition metals missed by 0.4 eV per atom on average, and a compound carries its elements' errors in proportion.", "The states at the Fermi level are averaged over about 0.1 eV.", "A label such as Ni1 counts that element's sites, in the structure's order.", "The formation energy is relative to ferromagnetic fcc Ni and fcc Rh.", "The calculation leaves out spin–orbit coupling, which is strong on Rh, and can change or remove the moments, and with them the order and any gap.", "r²SCAN can give a metal moments that are too large, or that the real one lacks, and can choose the wrong order."], "values": {"formation_energy_eV_per_atom": 0.029, "energy_above_hull_meV_per_atom": 31, "cohesive_energy_eV_per_atom": 4.94, "band_gap_eV": 0.0, "states_at_fermi_level_per_eV_per_atom": 0.91, "unenhanced_sommerfeld_coefficient_mJ_per_K2_per_mol_of_atoms": 2.14, "density_g_per_cm3": 10.48, "volume_Å3_per_atom": 12.1, "magnetic_order": "ferromagnetic", "kind_of_order_is_decided_in_this_method": true, "net_moment_μB_per_formula_unit": 4.48, "dimensions_of_bonding": 3, "is_polar": false, "nearest_neighbours_Å": {"Ni–Ni": 2.49, "Ni–Rh": 2.57}, "neighbours": {"Ni1": "4 Ni at 2.60 Å and 8 Rh at 2.60 Å [cuboctahedron]", "Ni2": "8 Ni (4 at 2.49 and 4 at 2.60 Å) and 4 Rh at 2.57 Å [cuboctahedron]", "Rh": "8 Ni (4 at 2.57 and 4 at 2.60 Å) and 4 Rh at 2.60 Å [cuboctahedron]"}, "lowest_mixture_of_other_formulas": [{"formula": "Ni4Rh", "space_group": "I4/m", "share_of_atoms": 0.75, "formation_energy_eV_per_atom": -0.002, "structure_is_from": "Alexandria"}, {"formula": "Rh", "share_of_atoms": 0.25}], "energy_above_that_mixture_meV_per_atom": 31}, "structure": {"cell": {"a": 2.598, "c": 17.93}, "sites": [["Ni", "2a", 0, 0, 0], ["Ni", "4e", 0, 0, 0.2033], ["Rh", "4e", 0, 0, 0.3972]], "relaxed_in": "r²SCAN", "before_relaxation": {"source": "a calculated one from the Alexandria database", "space_group": "I4/mmm", "cell": {"a": 2.633, "c": 17.956}, "sites": [["Ni", "2a", 0, 0, 0], ["Ni", "4e", 0, 0, 0.2034], ["Rh", "4e", 0, 0, 0.3977]]}}, "notes_on_the_results": {"notes": ["Another structure of this formula, one from Alexandria in space group Immm, lies 13 meV per atom below the crystal. That structure has a formation energy of 0.016 eV per atom and 12.1 Å³ per atom, and is listed with 5 atoms in its primitive cell. On its own mesh of k-points, that structure's gap is zero in r²SCAN."]}, "run_times": {"relaxation_and_ground_state": ["The learned potential PET-OMat, first guess at the structure, which DFT may not use (5 atoms): 7 s on 4 vCPUs (AMD EPYC).", "r²SCAN single point, 17 runs: from 4 s (5 atoms, 144 k-points, spin-polarised) to 27 s (10 atoms, 256 k-points, spin-polarised, light settings) on 4 vCPUs (AMD EPYC), summing to 2.7 min.", "r²SCAN single point, 7 runs (spin-polarised): from 10 s (10 atoms, 324 k-points, light settings) to 42 s (20 atoms, 128 k-points, light settings) on 16 vCPUs (Intel Xeon), summing to 2.2 min.", "r²SCAN relaxation (5 atoms, 675 k-points, spin-polarised, 5 steps): 10 s on 4 vCPUs (AMD EPYC).", "r²SCAN relaxation, 4 runs (spin-polarised): from 22 s (5 atoms, 1,600 k-points, 4 steps) to 27 s (10 atoms, 392 k-points, 5 steps) on 16 vCPUs (Intel Xeon), summing to 98 s.", "r²SCAN single point with band energies (5 atoms, 1,600 k-points, bands at 292 k-points, spin-polarised): 16 s on 16 vCPUs (Intel Xeon).", "Together these used 78 vCPU-minutes."]}}